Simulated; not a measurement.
{"formula": "Cu7Ag", "space_group": "Pmmm", "property": "orbital make-up of the electronic states", "method": {"name": "r²SCAN, with Löwdin's projections of the states", "program": "our DFT code", "known_error": "In our tests on 61 crystals, our DFT code and VASP agreed within 0.05 eV on a centre and 1 point on a share nine times in ten, but another choice of orbitals often changes a share by 10 to 60% of itself, and typically moves a centre by 0.1 eV, or by 0.3 for an early metal's d and 0.7 for a metal's p."}, "notes": ["Our DFT code projects the states on free atoms' orbitals, made orthogonal by Löwdin's method, and our own script averages over energy, so counts and shares are approximate.", "A shell's centre is the mean energy of the middle 80% of its filled states, over all its element's atoms, and its marks are the means around their 10% and 90% points. Its count includes its share of the bonds, so a formally empty shell has one too.", "Energies are from the Fermi level, and states are counted down to −12 eV. A shell may have gaps between its marks, so its centre is a mean and needn't be a level. Weight in a distant band can pull a mark far out, and the centre too.", "Densities of states are of both spins, and are converged to about 5%, except beside narrow peaks and in dips. Those at the Fermi level are averaged over about 0.1 eV, so beside a steep edge they take in its tail."], "caution": "Some of these results are doubtful; see the notes after them.", "structure": {"cell": {"a": 2.625, "b": 5.227, "c": 7.122}, "sites": [["Cu", "1a", 0, 0, 0], ["Cu", "1c", 0, 0, 0.5], ["Cu", "1e", 0, 0.5, 0], ["Cu", "4v", 0.5, 0.2411, 0.2376], ["Ag", "1g", 0, 0.5, 0.5]], "relaxed_in": "r²SCAN", "starting_structure": "a calculated one from the Open Quantum Materials Database"}, "values": {"filled_shells": {"Cu 3d": {"electrons_per_atom": 9.8, "centre_eV": -2.91, "lower_mark_eV": -4.5, "upper_mark_eV": -1.8}, "Ag 4d": {"electrons_per_atom": 9.8, "centre_eV": -5.44, "lower_mark_eV": -6.7, "upper_mark_eV": -3.0}}, "states_at_the_fermi_level_per_eV_per_atom": 0.28, "mean_states_per_eV_per_atom_in_ranges_from_the_fermi_level": {"−1.5 to 0 eV": 0.33, "−0.3 to 0 eV": 0.3, "0 to 0.3 eV": 0.28, "0 to 1.5 eV": 0.26}, "shares_at_the_fermi_level_percent": {"Cu 3d": 29, "Ag 4d": 2, "the rest": 68}, "states_at_the_fermi_level_per_eV_per_atom_of_its_element": {"Cu 3d": 0.095, "Ag 4d": 0.052}}, "ground_state": {"method": "r²SCAN", "program": "our DFT code", "energy_above_hull_meV_per_atom": 60, "magnetic_order": "none"}, "notes_on_the_results": {"notes": ["Within 1.5 eV of the Fermi level the density of states, per eV and atom and averaged over about 0.1 eV, is highest (0.55) at the lower end of that range. Within 1.5 eV of the Fermi level it is lowest (0.23) at +1.20 eV.", "The rest of the states lies in shells that aren't named, such as most elements' outer s, or in no orbital, as between the atoms. At the Fermi level it is so large that the named shells are a poor description. Most metals' empty p shells aren't projected on, so their neighbours' counts and shares take in part of that weight.", "The remaining notes are on the crystal's structure and ground state.", "Another structure of this formula, one from OQMD in space group Pmmm too but with its atoms arranged differently, lies 9 meV per atom below the crystal."]}, "run_times": {"this_property": ["Our DFT code, r²SCAN single point with density of states (8 atoms, 455 k-points, 2,925-point k-mesh for the density of states): 21 s on 16 vCPUs (AMD EPYC)."]}}